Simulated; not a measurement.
{"formula": "CsNpTe2", "space_group": "P6_3/mmc", "property": "magnetic ground state among collinear orders", "method": {"name": "r²SCAN+rVV10", "program": "dft", "known_error": "On compounds of Ce, Yb and the actinides in our tests, it told rightly whether a magnet has a net moment or is an antiferromagnet in 29 of 41, and gave moments to 30 of 43 that have no magnetic order."}, "notes": ["The moments are spins alone, and a site's is that within a sphere whose radius is about 0.4 of its atom's shortest bond.", "The values with spin–orbit coupling rest on a further run, with no atom moved and the spins started along c. All the others leave it out. A small change in an actinide's spin doesn't show that the coupling matters little.", "A partly filled 5f shell has several states in r²SCAN, and a calculation can end in one that is up to 0.1 eV per atom above the lowest, with another gap and another ranking of the magnetic orders.", "The moments on neptunium are the spins alone, without the orbital moment, which opposes the spin and is usually as large or larger. The real moments on neptunium, and their order, may be quite different, or they may vanish.", "The ground state's two gaps alone don't show whether spin–orbit coupling has inverted the bands.", "With moments on an open 5f shell, the gap in r²SCAN+rVV10 was typically one to two thirds of HSE06's in our tests, both without spin–orbit coupling, which may narrow them.", "With spin–orbit coupling a gap in r²SCAN+rVV10 is usually too narrow, unless the bands are inverted, so it needn't be nearer the real one than the gap without."], "caution": "Some of these results are doubtful; see the notes after them.", "values": {"magnetic_order": "ferromagnetic", "kind_of_order_is_decided_in_this_method": false, "net_moment_μB_per_formula_unit": 4.0, "magnetisation_T": 0.28, "site_moments_μB": {"Np": 3.86, "Te": -0.05}, "with_spin_orbit": {"sizes_of_spin_moments_μB": {"Np": 3.73}, "net_spin_moment_μB_per_formula_unit": 3.88}, "without_it_on_the_same_k_points": {"sizes_of_spin_moments_μB": {"Np": 3.86}, "net_spin_moment_μB_per_formula_unit": 4.0}, "list_of_orders": [{"order": "spins opposed in none of the Np–Np pairs at 4.62 Å and half at 8.86 Å", "energy_meV_per_magnetic_atom": -0.5}, {"order": "parallel spins", "energy_meV_per_magnetic_atom": 0}, {"order": "spins opposed in none of the Np–Np pairs at 4.62 Å and all at 8.86 Å", "energy_meV_per_magnetic_atom": 1.1}, {"order": "spins opposed in 2/3 of the Np–Np pairs at 4.62 Å and none at 8.86 Å", "energy_meV_per_magnetic_atom": 6.8}]}, "structure": {"cell": {"a": 4.619, "c": 17.724}, "sites": [["Cs", "2c", "1/3", "2/3", 0.25], ["Np", "2a", 0, 0, 0], ["Te", "4f", "1/3", "2/3", 0.5979]], "relaxed_in": "r²SCAN+rVV10", "starting_structure": "a calculated one from the Alexandria database"}, "ground_state": {"method": "r²SCAN+rVV10", "program": "dft", "energy_above_hull_meV_per_atom": 0}, "notes_on_the_results": {"notes": ["By their coarse meshes of k-points, the list's energies can be several meV off.", "The runs in the list of orders may have filled the orbitals otherwise than the ground state, in which case their energies don't measure only the coupling of its spins.", "The magnetic order is undecided, since the lowest states are too close to rank with confidence. One of them has opposed spins and no net moment, and the values are for another.", "This is the lowest state found from 17 collinear starts. The list's distances and energies, per Np, are from rougher runs with fewer k-points, on one structure close to the final one. With the two compared states relaxed and with the full k-points, the best other state (spins opposed in none of the pairs at 4.62 Å and all at 8.86 Å) lies within 0.1 meV per Np of it. An order that turns over less often, as with two layers up and two down, or unevenly, as with one spin in four, lies closer to parallel spins, at 0.0 meV per Np with the full k-points, but isn't counted as the best other state. In the rougher runs, an opposed order at +1.1 meV per Np has a gap in r²SCAN+rVV10 that is 0.17 eV wider than parallel spins'. The list leaves out further states, from +6.8 up.", "Parallel spins gain 450 meV per Np on leaving the crystal's symmetry, under which the electrons share a degenerate level's orbitals equally. That comes from filling some of those orbitals rather than others, together with the distortion, and mostly from the filling if the atoms hardly move.", "Spin–orbit coupling, which the search of orders leaves out, splits an f shell's levels by itself, so the real crystal may gain nothing by distorting.", "A distortion to a lower symmetry shifts atoms by up to 0.02 Å, which is averaged out in the structure that is given.", "A run with spin–orbit coupling can settle in several states, so it was started both afresh and from the saved density of a run without the coupling. The start from the density gives the values with the coupling, since it ended 181 meV per Np atom below the fresh start, which had no gap, or one under 0.05 eV. These starts can't rule out a still lower state. Each run that read the density was on the DFT code, and its time includes a repeat of the run that saved it."]}}